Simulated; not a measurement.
{"formula": "Ba3Si2B6O16", "space_group": "P-1", "property": "point defect", "of": {"defect": "Tm on Ba's site", "site": ["Ba", "1a", 0, 0, 0]}, "method": {"name": "HSE06 supercell at one k-point, with the atoms held where r²SCAN left them after a search in PBEsol, and corrected for its size, with the 4f electrons of Tm held in the core, as many as Tm³⁺ has", "program": "VASP 6.6.1, with our DFT code for the band gap and the permittivities, and pydefect 0.10.1 for the correction", "known_error": "This sort of defect wasn't checked systematically, but donors' levels deeper than 0.1 eV were 0.3 eV from measured ones on average, and anion vacancies' 0.5 eV; any level at which the 4f shell of Tm gains or loses an electron is missing, and so is any charge that needs one."}, "notes": ["The 4f electrons of Tm are held in the core, so any band edge, level or trapping that they would bring is left out.", "This Tm has its usual valence at a charge of +1, so at −1 and −3 the last electrons may be trapped on the host's atoms beside it. Only the nearest neighbours are listed, so longer bonds may be left out.", "The remaining notes are on the crystal's structure and ground state.", "The gap in r²SCAN is typically 20 to 30% too narrow, by our tests."], "caution": "Some of these results are doubtful; see the notes after them.", "structure": {"cell": {"a": 5.032, "b": 7.572, "c": 8.547, "alpha": 77.17, "beta": 77.73, "gamma": 87.36}, "sites": [["Ba", "1a", 0, 0, 0], ["Ba", "2i", 0.1211, 0.5798, 0.7341], ["Si", "2i", 0.2589, 0.1738, 0.5595], ["B", "2i", 0.3167, 0.7597, 0.296], ["B", "2i", 0.469, 0.3047, 0.9755], ["B", "2i", 0.4787, 0.0916, 0.253], ["O", "2i", 0.0287, 0.7267, 0.3888], ["O", "2i", 0.2003, 0.3242, 0.9943], ["O", "2i", 0.2786, 0.972, 0.6724], ["O", "2i", 0.2847, 0.1783, 0.3665], ["O", "2i", 0.3551, 0.6391, 0.1784], ["O", "2i", 0.3655, 0.9451, 0.2048], ["O", "2i", 0.4041, 0.7715, 0.8954], ["O", "2i", 0.4987, 0.7057, 0.4147]], "relaxed_in": "r²SCAN", "starting_structure": "a measured one from the Crystallography Open Database"}, "values": {"host_band_gap_eV": 7.37, "stable_charges": [1, -1, -3], "further_charges_may_be_stable": true, "transition_levels": [{"charges": "+1/-1", "above_valence_band_eV": 6.01, "below_conduction_band_eV": 1.36}, {"charges": "-1/-3", "above_valence_band_eV": 6.6, "below_conduction_band_eV": 0.77}]}, "ground_state": {"method": "r²SCAN", "program": "our DFT code", "energy_above_hull_meV_per_atom": 0, "magnetic_order": "none"}, "notes_on_the_results": {"notes": ["Charges from +1 to −3 were calculated, in a supercell of 108 atoms whose images lie 10.6 Å apart. There, at one mean-value k-point, away from Γ, VASP relaxed 20 defect structures with PBEsol, and then, with r²SCAN, the best at each charge that the defect held. A relaxation stops, often at its first step in the second functional, once it is predicted to gain under 4 meV more in the first or 8 meV in the second, and that gain is counted. One that runs out of steps may have up to 50 meV left. The size correction (after Kumagai and Oba) uses a static permittivity of 7.6 to 8.7 by axis. Of two sites it is on the one that is lowest at a charge of +1, by 0.98 eV in PBEsol. Its other charges were started only there, and on another site its levels may differ.", "VASP then ran HSE06 on five of the defect's structures and on the perfect cell, with the atoms held. Those are the states that were stable in r²SCAN or might become so, and the hybrid hasn't tested any other charge. The valence-band top is the perfect cell's highest level, moved by r²SCAN's step from its k-point to the true top, and the gap of 7.4 eV is HSE06's by our DFT code.", "As the Fermi level rises through the gap, the defect's charge goes from +1 to −1, then −3. (+1/−1) lies 6.01 eV above the valence-band top and 1.36 eV below the conduction-band bottom. It takes more than one electron at once, but there the charge 0 lies 0.02 eV higher, so near that a negative U isn't shown. (−1/−3) lies 6.60 eV above the valence-band top and 0.77 eV below the conduction-band bottom. It takes more than one electron at once, but there the charge −2 lies 0.03 eV higher, so near that a negative U isn't shown.", "Counting from the valence-band top, the study from r²SCAN's energies, in the same gap, has (+1/0) at 5.39 eV; (0/−2) unsettled at 6.59 eV; (−2/−3) at 6.69 eV. That study's energy at a charge of 0 isn't plain r²SCAN's, whose self-interaction tends to spread a carrier. The trapped electron's energy is taken from its orbital, as calculated in the same structure without that carrier. Not all of that study's levels are settled.", "At a charge of +1, it has 8 O at 2.16 to 2.65 Å and 2 B at 3.05 Å, where Ba had 8 O at 2.68 to 2.90 Å and 2 B at 3.18 Å. At a charge of −1, it has 5 O at 2.21 to 2.61 Å and 2 B at 3.24 to 3.33 Å, where Ba had 8 O at 2.68 to 2.90 Å and 2 B at 3.18 Å (of which 3 O are now 3.00 to 3.40 Å away), and lies 0.4 Å off the site, and one O atom has moved 0.9 Å away from the defect's site. At a charge of −3, it has 5 O at 2.21 to 2.62 Å and 2 B at 3.23 to 3.32 Å, where Ba had 8 O at 2.68 to 2.90 Å and 2 B at 3.18 Å (of which 3 O are now 3.01 to 3.40 Å away), and lies 0.4 Å off the site, and 2 O atoms have moved 0.9 to 1.1 Å away from the defect's site.", "With self-interaction taken out, the study in r²SCAN traps an electron 1.99 eV from the conduction-band bottom, at a charge of 0. Methods can differ by half an eV or more on such a carrier, even on one structure.", "In the study in r²SCAN, the last electron at a charge of −3 is bound hardly more deeply, if at all, than one that traps itself in the perfect crystal, which gains perhaps 1.58 eV with its self-interaction avoided. So it may belong or pass to the host, and that charge may not be stable. HSE06 often makes so wide a gap too narrow, by a few tenths of an eV or, in the widest, by over 2 eV, so levels may lie further from one edge or both than is given, and one just inside the true gap may be missed."]}, "run_times": {"this_property": ["Our DFT code, r²SCAN single point (27 atoms, 36 k-points): 5 s on 16 vCPUs (AMD EPYC).", "Our DFT code, HSE06 single point with band energies (27 atoms, 24 k-points, bands at 3 k-points): 3.8 min on 16 vCPUs (Intel Xeon).", "Our DFT code, r²SCAN single point with band energies (27 atoms, 72 k-points, bands at 4 k-points): 12 s on 16 vCPUs (Intel Xeon).", "Our DFT code, r²SCAN DFPT Γ-point phonons, permittivity and Born charges with their ground state (27 atoms, 36 k-points, further k-points of its own for the field's response): 5 s on one H100 GPU.", "pydefect, finite-size charge corrections, 33 runs: 2 to 6 s each on 4 vCPUs, summing to 81 s.", "Its runs, timed or not, include those on the perfect crystal, and the semilocal search for the defect's structures."]}}